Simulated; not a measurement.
{"formula": "BPO4", "space_group": "I-4", "property": "formation and cohesive energy", "units": {"formation energy": "eV per atom", "cohesive energy": "eV per atom"}, "notes": ["The measured volume is a single paper's, mostly at room temperature, and other papers' can differ from it by 1 or 2%.", "These energies are for 0 K, without zero-point motion, and without spin–orbit coupling unless their method names it.", "The starting structure is a measured one from the Crystallography Open Database, with 6 atoms in the primitive cell.", "A method without structure_from relaxed the crystal itself. Its time sums all of its runs on this crystal, with any search of magnetic orders. A method with structure_from starts from that ground state, whose runs its time leaves out, and so does one with relaxed_again_from, which then relaxes the crystal by its own method. Runs on elements and free atoms, which many crystals share, are mostly left out too. Machines differ, so like runs' times can differ severalfold. K-points are counted before symmetry."], "calculated": {"the local density approximation": [{"method": "LDA", "program": "our DFT code", "notes": ["Its PAW files were made for PBE, and in tests two programs' LDA formation energies typically differed by 0.01 eV per atom, and by 0.02 in oxides."], "values": {"formation energy": -2.651}, "vCPU_hours": 0.024, "longest_run": "Our DFT code, LDA relaxation (6 atoms, 144 k-points, 9 steps): 7 s on 4 vCPUs (AMD EPYC)"}], "GGAs": [{"method": "BLYP", "program": "our DFT code", "values": {"formation energy": -2.299}, "vCPU_hours": 0.034, "longest_run": "Our DFT code, BLYP relaxation (6 atoms, 144 k-points, 9 steps): 13 s on 4 vCPUs (AMD EPYC)"}, {"method": "PBE", "program": "VASP 6.6.1", "values": {"formation energy": -2.284}}, {"method": "PBE", "program": "our DFT code", "values": {"formation energy": -2.281}, "vCPU_hours": 0.02, "longest_run": "Our DFT code, PBE single point (6 atoms, 144 k-points, spin-polarised): 5 s on 4 vCPUs (AMD EPYC)"}, {"method": "PBEsol", "program": "our DFT code", "values": {"formation energy": -2.386}, "vCPU_hours": 0.026, "longest_run": "Our DFT code, PBEsol relaxation (6 atoms, 144 k-points, 6 steps): 8 s on 4 vCPUs (AMD EPYC)"}, {"method": "PBEsol", "program": "VASP 6.6.1", "values": {"formation energy": -2.39}}, {"method": "revPBE", "program": "our DFT code", "values": {"formation energy": -2.134}, "vCPU_hours": 0.024, "longest_run": "Our DFT code, revPBE relaxation (6 atoms, 144 k-points, 8 steps): 6 s on 4 vCPUs (AMD EPYC)"}, {"method": "RPBE", "program": "our DFT code", "values": {"formation energy": -2.123}, "vCPU_hours": 0.032, "longest_run": "Our DFT code, RPBE relaxation (6 atoms, 144 k-points, 8 steps): 11 s on 4 vCPUs (AMD EPYC)"}], "GGAs with dispersion forces": [{"method": "BEEF-vdW", "program": "VASP 6.6.1", "values": {"formation energy": -2.253}}, {"method": "optB86b-vdW", "program": "VASP 6.6.1", "values": {"formation energy": -2.393}}, {"method": "optB88-vdW", "program": "VASP 6.6.1", "values": {"formation energy": -2.429}}, {"method": "PBE+D3", "program": "our DFT code", "values": {"formation energy": -2.306}, "vCPU_hours": 0.024, "longest_run": "Our DFT code, PBE+D3 relaxation (6 atoms, 144 k-points, 7 steps): 9 s on 4 vCPUs (AMD EPYC)"}, {"method": "rev-vdW-DF2", "program": "VASP 6.6.1", "values": {"formation energy": -2.381}}, {"method": "revPBE+D3", "program": "our DFT code", "values": {"formation energy": -2.179}, "vCPU_hours": 0.023, "longest_run": "Our DFT code, revPBE+D3 relaxation (6 atoms, 144 k-points, 7 steps): 7 s on 4 vCPUs (AMD EPYC)"}, {"method": "rVV10", "program": "VASP 6.6.1", "values": {"formation energy": -2.344}}, {"method": "vdW-DF-cx", "program": "VASP 6.6.1", "values": {"formation energy": -2.361}}, {"method": "vdW-DF2", "program": "VASP 6.6.1", "values": {"formation energy": -2.335}}, {"method": "vdW-DF3-opt2", "program": "VASP 6.6.1", "values": {"formation energy": -2.414}}], "meta-GGAs": [{"method": "LAK", "program": "VASP 6.6.1", "values": {"formation energy": -2.458}}, {"method": "MS2", "program": "VASP 6.6.1", "values": {"formation energy": -2.357}}, {"method": "revTPSS", "program": "VASP 6.6.1", "notes": ["In our tests this functional took one or more elements, which it isn't run on, to energies that seem too low by over 0.1 eV per atom. A compound could do the same."], "values": {"formation energy": -2.296}}, {"method": "r²SCAN", "program": "our DFT code", "values": {"formation energy": -2.48, "cohesive energy": 5.97}, "vCPU_hours": 0.034, "longest_run": "Our DFT code, r²SCAN single point (6 atoms, 144 k-points, spin-polarised): 12 s on 4 vCPUs (Intel Xeon)"}, {"method": "r²SCAN", "program": "VASP 6.6.1", "values": {"formation energy": -2.473, "cohesive energy": 5.94}}, {"method": "r²SCAN", "program": "ABINIT 10.8.3", "notes": ["With this program's PAW files, the formation energies of some oxides, nitrides and fluorides lay 0.04 to 0.07 eV per atom from another program's in tests."], "values": {"formation energy": -2.452}}, {"method": "r²SCAN+D3", "program": "our DFT code", "values": {"formation energy": -2.499}, "vCPU_hours": 0.051, "longest_run": "Our DFT code, r²SCAN+D3 single point (6 atoms, 144 k-points, spin-polarised): 13 s on 4 vCPUs (AMD EPYC)"}, {"method": "r²SCAN+D4", "program": "our DFT code", "values": {"formation energy": -2.507}, "vCPU_hours": 0.048, "longest_run": "Our DFT code, r²SCAN+D4 relaxation (6 atoms, 144 k-points, 6 steps): 14 s on 4 vCPUs (AMD EPYC)"}, {"method": "r²SCAN+rVV10", "program": "our DFT code", "values": {"formation energy": -2.519, "cohesive energy": 6.06}, "vCPU_hours": 0.076, "longest_run": "Our DFT code, r²SCAN+rVV10 single point (6 atoms, 144 k-points, spin-polarised): 22 s on 4 vCPUs (AMD EPYC)"}, {"method": "SCAN", "program": "VASP 6.6.1", "values": {"formation energy": -2.512}}], "hybrid functionals": [{"method": "B3LYP", "program": "our DFT code", "values": {"formation energy": -2.463}, "vCPU_hours": 0.17, "longest_run": "Our DFT code, B3LYP relaxation (6 atoms, 4×4×4 k-mesh, 6 steps): 21 s on 16 vCPUs (AMD EPYC)"}, {"method": "HSE06", "program": "our DFT code", "values": {"formation energy": -2.421}, "vCPU_hours": 0.62, "longest_run": "Our DFT code, HSE06 relaxation (6 atoms, 4×4×4 k-mesh, 6 steps): 2.0 min on 16 vCPUs (AMD EPYC)"}, {"method": "HSE06", "program": "VASP 6.6.1", "values": {"formation energy": -2.422}}, {"method": "HSE06+D3", "program": "our DFT code", "values": {"formation energy": -2.441}, "vCPU_hours": 0.24, "longest_run": "Our DFT code, HSE06+D3 relaxation (6 atoms, 4×4×4 k-mesh, 6 steps): 23 s on 16 vCPUs (AMD EPYC)"}, {"method": "HSEsol", "program": "our DFT code", "values": {"formation energy": -2.511}, "vCPU_hours": 0.19, "longest_run": "Our DFT code, HSEsol relaxation (6 atoms, 4×4×4 k-mesh, 6 steps): 18 s on 16 vCPUs (AMD EPYC)"}, {"method": "PBE0", "program": "our DFT code", "values": {"formation energy": -2.422}, "vCPU_hours": 0.21, "longest_run": "Our DFT code, PBE0 relaxation (6 atoms, 4×4×4 k-mesh, 6 steps): 29 s on 16 vCPUs (AMD EPYC)"}, {"method": "r²SCAN0", "program": "our DFT code", "values": {"formation energy": -2.555}, "vCPU_hours": 0.23, "longest_run": "Our DFT code, r²SCAN0 relaxation (6 atoms, 4×4×4 k-mesh, 6 steps): 26 s on 16 vCPUs (AMD EPYC)"}, {"method": "r²SCANh", "program": "our DFT code", "values": {"formation energy": -2.512}, "vCPU_hours": 0.25, "longest_run": "Our DFT code, r²SCANh relaxation (6 atoms, 4×4×4 k-mesh, 5 steps): 35 s on 16 vCPUs (Intel Xeon)"}]}, "without_a_value": [{"methods": ["AM05 in VASP"], "why": "It ran, and gave no value of this that we count. Its report says: Elemental O couldn't be calculated in AM05, so there is no formation energy."}, {"methods": ["r²SCAN-L in VASP"], "why": "Our set-up doesn't run it."}, {"methods": ["OFR2 in VASP"], "why": "Our set-up doesn't run it."}], "notes_on_the_results": {"notes_on_several_methods": [{"methods": ["LDA", "BLYP", "PBE in our DFT code", "PBEsol in our DFT code", "revPBE", "RPBE", "PBE+D3", "revPBE+D3", "MS2", "revTPSS", "r²SCAN in our DFT code", "r²SCAN+D3", "r²SCAN+D4", "r²SCAN+rVV10", "B3LYP", "HSE06 in our DFT code", "HSE06+D3", "HSEsol", "PBE0", "r²SCAN0", "r²SCANh"], "note": "Its formation energy is from α-rhombohedral B (space group R-3m), black P (space group Cmce; measured enthalpies usually start from red P or else from white P, which lies higher) and O₂ molecules."}]}}